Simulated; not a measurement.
{"formula": "Ni2Sc2O7", "space_group": "Fd-3m", "property": "band gap", "method": {"name": "HSE06, without phonons or spin–orbit coupling, but for the values that name the coupling", "program": "dft", "known_error": "In our tests on eight compounds of Cr, Fe, Co or Ni without moments, HSE06's gap was always wider than the measured one, by 0.5 to 2.3 eV, about as much as it lay above plain r²SCAN's."}, "notes": ["If this gap lies between the filled and the empty d levels of Ni, HSE06 may overstate it, since in pyrite it sets such levels over 1 eV farther apart than GW does (Zhang and Jiang, 2021, Front. Chem. 9, 747972)."], "structure": {"origin_choice": 2, "cell": {"a": 9.452}, "sites": [["Ni", "16c", 0, 0, 0], ["Sc", "16d", 0.5, 0.5, 0.5], ["O", "8b", 0.375, 0.375, 0.375], ["O", "48f", 0.3351, 0.125, 0.125]], "relaxed_in": "r²SCAN+U (U = 2.4 eV on Ni)", "starting_structure": "a guess, made by putting other elements into another crystal's structure, and relaxing or resizing it with learned potentials"}, "values": {"band_gap_eV": 2.0, "gap_type": "direct", "valence_top_at": "Γ", "conduction_bottom_at": "Γ", "least_direct_gap_eV": 2.0, "band_gap_with_spin_orbit_eV": 2.0}, "ground_state": {"method": "r²SCAN+U", "program": "dft", "energy_above_hull_meV_per_atom": 43, "band_gap_eV": 1.01, "magnetic_order": "none"}, "notes_on_the_results": {"notes": ["Spin–orbit coupling doesn't change the gap in r²SCAN on this structure, and so is taken not to change HSE06's."]}, "run_times": {"this_property": ["HSE06 single point (22 atoms, 4×4×4 k-mesh): 18 s on 16 vCPUs (AMD EPYC).", "r²SCAN single point, 2 runs (22 atoms): 5 s (4×4×4 k-mesh) and 8 s (6×6×6 k-mesh) on 4 vCPUs (AMD EPYC).", "r²SCAN single point with band energies, 2 runs (22 atoms, 4×4×4 k-mesh): 9 s (bands at 20 k-points) and 16 s (bands at 5 k-points) on 4 vCPUs.", "r²SCAN+SOC single point with band energies (22 atoms, 4×4×4 k-mesh, with a search for the band edges): 48 s on 16 vCPUs (AMD EPYC).", "Together these used 20 vCPU-minutes.", "Of these, the runs added for a hybrid functional used 4.8 vCPU-minutes.", "Of these, the runs added for a study of the band edges with spin–orbit coupling used 15 vCPU-minutes."]}}